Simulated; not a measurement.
{"material": "amorphous Hf₅₉Ti₂₄Ta₁₇ oxide", "nominal_atomic_percent": {"Hf": 19.12, "O": 67.59, "Ta": 5.51, "Ti": 7.78}, "how_its_cells_were_made": "The learned potential PET-MAD-S 1.6 cooled 6 melts of about 101 atoms (starting temperature 4000 to 4400 K) at 87 to 97 K/ps, with its pressure corrected to DFT's, to 45% of their starting temperature, and then to 300 K in a few ps. VASP, in r²SCAN+rVV10 without spin, then relaxed each glass's atoms and volume at 0 K. Springs kept the hot anions from pairing. So fast a quench leaves more disorder than a real glass has, and the composition may really crystallise or unmix.", "cell": "Number 5 of 6. One cell's values scatter about the glass's.", "atoms_in_the_cell": {"Hf": 19, "O": 69, "Ta": 6, "Ti": 8}, "structure": {"method": "A learned potential's quench, last relaxed in r²SCAN+rVV10 by our DFT code.", "cubic_cell_side_angstrom": 10.8, "positions_angstrom": {"Hf": [[8.66, 5.98, 10.76], [3.24, 9.2, 0.09], [1.49, 6.91, 6.47], [6.65, 8.49, 0.23], [4.92, 8.22, 7.72], [1.72, 7.76, 3.03], [6.55, 5.49, 2.8], [3.53, 4.86, 7.68], [7.69, 1.44, 7.63], [3.79, 6.0, 1.14], [0.57, 4.08, 0.07], [1.37, 4.57, 3.95], [8.73, 7.54, 7.98], [1.78, 2.1, 6.18], [5.21, 8.88, 2.95], [6.55, 3.94, 5.71], [0.54, 9.61, 8.31], [5.52, 0.46, 9.87], [5.36, 0.25, 5.65]], "O": [[3.49, 10.75, 9.44], [3.62, 7.93, 2.09], [9.28, 2.31, 3.65], [4.21, 10.1, 4.08], [0.02, 7.6, 8.02], [7.02, 9.22, 2.21], [6.16, 0.05, 7.78], [5.43, 4.0, 3.99], [5.07, 4.39, 1.42], [0.27, 10.36, 10.23], [9.45, 10.43, 1.23], [3.49, 7.18, 10.36], [6.47, 2.25, 9.14], [5.83, 7.12, 3.97], [4.98, 9.85, 0.98], [2.26, 0.05, 1.06], [9.48, 3.79, 0.66], [3.64, 2.1, 2.4], [7.71, 5.37, 4.78], [4.17, 9.49, 6.52], [0.58, 6.74, 4.48], [3.56, 6.89, 7.24], [0.42, 0.83, 2.63], [8.91, 0.76, 6.19], [3.4, 0.89, 5.8], [1.39, 9.03, 6.52], [2.21, 5.24, 0.14], [1.38, 0.74, 7.94], [8.35, 5.58, 1.98], [2.26, 4.9, 5.86], [5.97, 1.91, 0.82], [7.29, 10.35, 10.38], [0.89, 0.42, 5.33], [10.66, 8.51, 2.51], [1.74, 5.8, 8.38], [1.52, 2.24, 0.04], [7.44, 7.29, 9.56], [5.29, 4.77, 6.82], [9.04, 1.33, 9.17], [10.15, 4.76, 3.7], [6.68, 7.62, 6.98], [9.05, 5.61, 8.61], [5.94, 1.13, 3.78], [8.17, 3.46, 7.1], [8.5, 7.51, 3.67], [0.13, 3.59, 8.96], [0.98, 3.56, 2.06], [7.28, 3.46, 2.54], [10.71, 6.09, 10.63], [8.92, 7.61, 5.99], [2.76, 2.9, 7.88], [9.23, 9.48, 8.59], [5.18, 8.97, 9.55], [10.44, 5.57, 6.36], [5.83, 6.87, 1.34], [2.03, 8.61, 9.18], [2.49, 5.75, 2.76], [7.16, 4.65, 10.41], [6.26, 2.02, 6.16], [8.61, 7.91, 0.76], [2.72, 7.89, 4.86], [1.51, 8.34, 0.86], [10.75, 2.9, 6.29], [1.87, 2.67, 4.22], [4.51, 4.73, 9.47], [4.14, 2.18, 10.0], [1.81, 9.73, 3.41], [9.13, 10.17, 3.88], [6.56, 9.47, 4.94]], "Ta": [[2.52, 9.88, 5.15], [5.47, 2.45, 2.63], [2.47, 1.58, 9.34], [9.91, 0.83, 4.58], [5.71, 3.57, 10.36], [9.92, 4.16, 7.51]], "Ti": [[9.08, 3.74, 2.44], [9.5, 6.3, 4.66], [0.57, 10.05, 1.41], [8.87, 8.97, 2.37], [1.83, 1.85, 2.11], [1.56, 6.84, 9.87], [7.16, 7.84, 5.14], [9.15, 10.66, 10.12]]}}, "density": {"method": "The volume that VASP's r²SCAN+rVV10 gave after the learned potential's quench.", "known_error": "It was 4% from the measured density (root mean square) in 45 oxide glasses and dense films.", "g_per_cm3": 7.86}, "thermal_conductivity": {"method": "Calculated by the harmonic theory of Allen and Feldman, in r²SCAN+rVV10 without spin, by our plane-wave PAW DFT code. That relaxed the cell's atoms again at its volume, to 0.003 eV/Å, and found its force constants by perturbation theory, at 500 eV and Γ. They were interpolated to 4×4×4 wavevectors, with the long-ranged forces of the Born charges. A mode's diffusivity sums its couplings to the others by the heat flux, and we gave that sum's delta function a Gaussian's standard deviation of 1.1 meV, which is four spacings of the lower half of the modes. The modes have Bose–Einstein statistics, and the structure is frozen at every temperature. Anharmonicity, the long free paths of sound waves, any electrons' heat and a film's interfaces are left out.", "known_error": "It usually reads low, and it failed its check on films. For about 55 bulk oxide glasses at room temperature, it gave a median 0.8 of the measured value, and 0.65 to 1.1 for eight in ten. About a quarter of those were measured as diffusivities, which we multiplied by our own heat capacities. For 19 oxide and nitride films the median was 0.8 too, but that range was 0.5 to 1.6, and it predicted the changes between one laboratory's films no better than assuming none. In–Zn and In–Ga–Zn oxides read 0.45 to 0.75, and no oxide of Hf or Zr could be checked. Other temperatures are nearly unchecked, and the cold values can be much lower still, as Si₃N₄'s was at 100 K.", "at_300_k_w_per_m_k": 0.875, "along_x_y_and_z_at_300_k_w_per_m_k": [0.935, 0.839, 0.85], "by_temperature_w_per_m_k": {"100 K": 0.423, "150 K": 0.591, "200 K": 0.716, "250 K": 0.808, "300 K": 0.875, "400 K": 0.96, "500 K": 1.01, "600 K": 1.04}}, "dielectric_response": {"method": "Perturbation theory in r²SCAN+rVV10 by our DFT code, on a shifted 2×2×2 mesh, with the ions' part from the harmonic modes at Γ. One soft mode can dominate that part in a cell.", "known_error": "These weren't themselves checked against measurements. In 356 oxide cells both constants were a median 2% above those of a method in VASP, whose static constant erred by about 25% against measured oxides. That one was 1.6 to 1.8 times too high for five of nine films with much La or Zr, and only 0.4 to 0.6 of the four highest measured constants, those of Nb₂O₅, SrTa₂O₆, LaLuO₃ and a bismuth borate.", "electronic_dielectric_constant": 4.65, "static_dielectric_constant": 22.1, "mean_born_charges_e": {"Hf": 5.14, "O": -2.53, "Ta": 6.07, "Ti": 5.03}}, "run_times": ["r²SCAN+rVV10 relaxation, perturbation theory with a field and Allen–Feldman sums in our DFT code (102 atoms): 813 s on 16 vCPUs (AMD EPYC)."]}